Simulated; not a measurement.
{"formula": "Pd15Cu4Ag", "space_group": "P4/mmm", "property": "electric field gradients and quadrupole couplings", "method": {"name": "r²SCAN", "program": "dft", "known_error": "In our tests on 74 crystals, 83 quadrupole couplings of various elements lay typically 10% from the measured ones, and within 25% four times in five, though small ones can be far off."}, "caution": "Some of these results are doubtful; see the notes after them.", "structure": {"cell": {"a": 3.871, "c": 19.204}, "sites": [["Pd", "1a", 0, 0, 0], ["Pd", "2e", 0, 0.5, 0.5], ["Pd", "2g", 0, 0, 0.2045], ["Pd", "2g", 0, 0, 0.4014], ["Pd", "4i", 0, 0.5, 0.1061], ["Pd", "4i", 0, 0.5, 0.3029], ["Cu", "2h", 0.5, 0.5, 0.2043], ["Cu", "2h", 0.5, 0.5, 0.4015], ["Ag", "1c", 0.5, 0.5, 0]], "relaxed_in": "r²SCAN", "starting_structure": "a calculated one from the Alexandria database"}, "values": {"sites": null}, "ground_state": {"method": "r²SCAN", "program": "dft", "energy_above_hull_meV_per_atom": 3, "magnetic_order": "none"}, "notes_on_the_results": {"notes": ["The gradients are for atoms at rest. Vzz is the tensor's principal value of largest size, in 10²¹ V/m², and η its asymmetry. C_Q is the size of eQVzz/h, for ⁶³Cu, which has spin 3/2 and Q = −220 mb (Stone, IAEA, INDC(NDS)-0833, 2021). A site's number counts its element's sites in the structure's order. None is given as a value, since a gradient at Cu didn't settle.", "The gradient at Cu1 didn't settle, since its Vzz of about −0.13 changes by 0.12 on a coarser mesh of k-points.", "The gradient at Cu2 didn't settle, since its Vzz of about −0.10 changes by 0.13 on a coarser mesh of k-points.", "Vzz at other sites: Pd1 +2.56, Pd2 +1.23, Pd3 +1.54, Pd4 +1.38, Pd5 +1.78, Pd6 +1.38, Ag +0.43. Vzz at Ag is unsure, since it changes much with the k-points.", "At another element's site that isn't called unsure, a coarser mesh of k-points may change the gradient by up to a quarter, or by 0.04 × 10²¹ V/m² where it is small."]}, "run_times": {"this_property": ["r²SCAN single point with electric field gradients, 2 runs (20 atoms): 32 s (324 k-points) and 56 s (676 k-points) on 16 vCPUs (Intel Xeon)."]}}